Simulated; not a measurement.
{"layers_of": "F", "formula": "F", "series": "Only the coverage changes.", "face": "CoAl(110)", "about": "Part of a network of reactions for the thermal atomic layer deposition of CoAl on itself. The slab was cut from the crystal at rev-vdW-DF2's lattice (a = 2.839 Å), and is 6.2 Å thick, with its lowest 50% of atoms held and Al and Co outermost. It's the face that NiAl and RhAl have lowest in rev-vdW-DF2, and its surface energy is 5% above that of CoAl's own lowest, (210), at the middle of the film's range of chemical potentials. In rev-vdW-DF2's tests of this slab with Cl, CO and an adatom, a finer k-mesh than the energies' moved an energy of adsorption by up to 0.02 eV (0.8%), a wider cell (where the site was the same) by 0.006 eV (0.3%), and more held layers by 0.04 eV (1.9%), where the percentages are of those energies' mean size. The clean slab has no moment in rev-vdW-DF2, but r²SCAN+rVV10 has a magnetic state that is 41 meV an atom lower, which isn't used.", "method": "Plane-wave PAW DFT in our DFT code. rev-vdW-DF2 made the structures and vibrations, from starts that learned potentials proposed, and r²SCAN+rVV10, optB88-vdW and RPBE are single points on those structures. optB88-vdW is close kin to rev-vdW-DF2, so their agreement shows little. RPBE has no dispersion, so it binds large fragments too weakly, to the slab and to each other. A star marks what is adsorbed. Energies are electronic, with no zero-point energy unless they say so. PET-MAD ran with D3 dispersion. The slab is Al32Co32, with its lowest 32 atoms held, in a cell of 0.91 nm² by 22.5 Å, with a dipole correction. Its k-mesh is 2×2 shifted for structures and 3×3 shifted for energies, which are extrapolated from a Gaussian smearing of 0.2 eV. Each energy had a search for lower electronic states. rev-vdW-DF2's also tested for a magnet, and the other methods have spin only where it found one. Each layer is the lowest that was found with every copy whole and touching the slab, and with no atom of the slab over about 1.8 Å from its site. It has to repeat with the cell, so an order that doesn't fit is missed. Copies may not come within bonding distance, of about 1.25 single bonds, except by metal, Si or B atoms, or as bare P. Nothing here tests a layer against breaking up, or against a compound of the film.", "known_errors": ["Against 9 binding energies of H, O and small molecules on Ru, Rh and Ir, derived from measurements, the mean absolute error was 0.33 eV (29% of the mean size) in rev-vdW-DF2, 0.49 (43%) in r²SCAN+rVV10, 0.33 (29%) in optB88-vdW and 0.29 (25%) in RPBE. In rev-vdW-DF2, all of them were too strong. RPBE's error is mostly that of NH₃ and two alkanes, which it binds too weakly or not at all. In rev-vdW-DF2, 7 differences between them of over 0.2 eV (0.61 on average) were 25% off, and 100% had the right sign. So rev-vdW-DF2 missed our pass mark (0.2 eV and 25%, with differences under 50% off and 85% right in sign). Trends between faces are barely tested. No measured case had a halogen, a precursor or a large ligand, or was on Mo or a compound.", "Against the 7 densest layers seen in vacuum on Ru and Rh, the mean absolute error was 0.10 of a layer (17% of the mean size) in rev-vdW-DF2, 0.14 (23%) in r²SCAN+rVV10, 0.10 (17%) in optB88-vdW and 0.08 (14%) in RPBE. Ours end where one more molecule binds by under 30 kT, partly at assumed temperatures, and Cl's and Br's were 56% and 31% too dense in rev-vdW-DF2, though slow sticking may limit the measured ones. Against 2 measured falls of binding with coverage on Ru, the mean absolute error was 0.18 eV (41% of the mean size) in rev-vdW-DF2, 0.15 (34%) in r²SCAN+rVV10, 0.18 (40%) in optB88-vdW and 0.07 (16%) in RPBE. So rev-vdW-DF2 met our pass mark (20% in the layers, and 0.2 eV and 50% in the falls). No measured case was of a large ligand, or on Mo or a compound.", "For 42 random fragments and faces, a search twice as long from another seed differed by 0.010 eV a copy on average over 216 counts (4% of their mean change with coverage), and 0.24 at worst, where no atom of the slab had moved by over 0.8 Å. Where one had, it was 0.037 eV a copy on average over 69 counts (11% of their mean change with coverage), and 0.23 at worst.", "In 54 random cases with no spin in the narrower cells, VASP's r²SCAN+rVV10 gave the changes in a copy's mean energy with coverage within 0.011 eV of this program's on average (2.4% of their mean size), and 0.05 eV at worst."], "search": "At each count the learned potential PET-MAD began 64 to 80 relaxations, of ordered and random arrangements and of changes to the lowest. Another learned potential also ranked the lowest, with short anneals. DFT relaxed up to 7 of each count, and a lower one may exist.", "reaction": "½ F2(g) → F*", "how_to_read": "A further copy's energy is the mean for those added since the row before. Structures have z from the clean slab's highest atom. Only the last listed copy vibrates, with everything else still, and it needn't be a typical one.", "clean_face_in_rev-vdW-DF2": {"sides_Å": [[9.83, 0.0], [-3.28, 9.27]], "repeats_of_its_smallest_cell": 8, "work_function_eV": 5.0, "highest_atoms_Å": "Al 4.92 6.95 -2.12; Al 0.00 6.95 -2.12; Al 3.28 4.64 -2.12; Al 6.56 2.32 -2.12; Al -1.64 4.64 -2.12; Al 1.64 2.32 -2.12; Al 1.64 9.27 -2.12; Al -3.28 9.27 -2.12; Co 5.74 4.64 -2.14; Co 0.82 4.64 -2.14; Co 4.10 2.32 -2.14; Co 4.10 9.27 -2.14; Co -0.82 2.32 -2.14; Co -0.82 9.27 -2.14; Co 2.46 6.95 -2.14; Co -2.46 6.95 -2.14; Al 6.56 5.80 0.00; Al 1.64 5.79 0.00; Al 4.92 3.48 0.00; Al 8.19 1.16 0.00; Al 0.00 3.48 0.00; Al 3.28 1.16 0.00; Al 3.28 8.11 0.00; Al -1.64 8.11 0.00; Co 4.10 5.80 -0.20; Co -0.82 5.80 -0.20; Co 2.46 3.48 -0.20; Co 5.74 1.16 -0.20; Co 7.37 3.48 -0.20; Co 0.82 1.16 -0.20; Co 0.82 8.11 -0.20; Co 5.73 8.11 -0.20"}, "layers": [{"copies": 1, "per_nm²": 1.1, "each_further_copy_eV": {"rev-vdW-DF2": -3.57, "r²SCAN+rVV10": -3.82, "optB88-vdW": -3.65, "RPBE": -3.21, "range": "0.61 eV, 17% of their mean size (0.25 eV without RPBE)", "signs": "agree"}, "in_rev-vdW-DF2": {"copies_by_their_bonds": {"F to 1 Al and 1 Co": 1}, "bonds_to_the_slab_Å": {"F–Al": "1.79", "F–Co": "2.11"}, "mean_bader_charge_e": -0.85, "work_function_eV": 5.12, "largest_move_of_a_slab_atom_Å": 0.12, "the_last_copy's_wavenumbers_cm-1": "83 200 431", "structure_Å": "F -0.40 4.52 1.42"}}, {"copies": 4, "per_nm²": 4.4, "each_further_copy_eV": {"rev-vdW-DF2": -3.81, "r²SCAN+rVV10": -4.07, "optB88-vdW": -3.89, "RPBE": -3.39, "range": "0.68 eV, 18% of their mean size (0.26 eV without RPBE)", "signs": "agree"}, "mean_of_all_copies_eV": {"rev-vdW-DF2": -3.75, "r²SCAN+rVV10": -4.0, "optB88-vdW": -3.83, "RPBE": -3.35}, "in_rev-vdW-DF2": {"copies_by_their_bonds": {"F to 2 Al and 1 Co": 4}, "bonds_to_the_slab_Å": {"F–Al": "1.99", "F–Co": "2.10"}, "to_the_nearest_other_copy_Å": "2.84", "mean_bader_charge_e": -0.89, "work_function_eV": 5.09, "largest_move_of_a_slab_atom_Å": 0.17, "the_last_copy's_wavenumbers_cm-1": "166 198 339", "structure_Å": "F 1.86 0.43 1.28; F -3.05 7.38 1.28; F 5.14 5.06 1.28; F 3.50 2.74 1.27"}}, {"copies": 6, "per_nm²": 6.6, "each_further_copy_eV": {"rev-vdW-DF2": -3.61, "r²SCAN+rVV10": -3.84, "optB88-vdW": -3.69, "RPBE": -3.23, "range": "0.61 eV, 17% of their mean size (0.23 eV without RPBE)", "signs": "agree"}, "mean_of_all_copies_eV": {"rev-vdW-DF2": -3.7, "r²SCAN+rVV10": -3.95, "optB88-vdW": -3.78, "RPBE": -3.31}, "in_rev-vdW-DF2": {"copies_by_their_bonds": {"F to 2 Al and 1 Co": 6}, "bonds_to_the_slab_Å": {"F–Al": "1.92 to 2.06", "F–Co": "2.10 to 2.12"}, "to_the_nearest_other_copy_Å": "2.69 to 2.84", "mean_bader_charge_e": -0.89, "work_function_eV": 5.15, "largest_move_of_a_slab_atom_Å": 0.23, "the_last_copy's_wavenumbers_cm-1": "157 208 345", "structure_Å": "F 1.42 4.22 1.28; F -3.52 4.14 1.29; F 3.06 6.53 1.28; F -5.08 8.80 1.29; F -0.16 1.86 1.29; F 4.77 1.94 1.29"}}, {"copies": 8, "per_nm²": 8.8, "each_further_copy_eV": {"rev-vdW-DF2": -3.79, "r²SCAN+rVV10": -4.04, "optB88-vdW": -3.87, "RPBE": -3.41, "range": "0.63 eV, 17% of their mean size (0.25 eV without RPBE)", "signs": "agree"}, "mean_of_all_copies_eV": {"rev-vdW-DF2": -3.73, "r²SCAN+rVV10": -3.97, "optB88-vdW": -3.8, "RPBE": -3.33}, "in_rev-vdW-DF2": {"copies_by_their_bonds": {"F to 2 Al and 1 Co": 8}, "bonds_to_the_slab_Å": {"F–Al": "1.98", "F–Co": "2.12 to 2.13"}, "to_the_nearest_other_copy_Å": "2.84", "mean_bader_charge_e": -0.89, "work_function_eV": 5.24, "largest_move_of_a_slab_atom_Å": 0.23, "the_last_copy's_wavenumbers_cm-1": "176 190 343", "structure_Å": "F 4.76 8.81 1.29; F 1.48 4.17 1.29; F 8.03 6.49 1.29; F 4.76 1.85 1.29; F -0.16 8.81 1.29; F 6.39 4.17 1.29; F 3.12 6.49 1.29; F -0.16 1.85 1.29"}}, {"copies": 10, "per_nm²": 11.0, "mean_of_all_copies_eV": {"rev-vdW-DF2": -3.65, "r²SCAN+rVV10": -3.9, "optB88-vdW": -3.74, "RPBE": -3.28}, "in_rev-vdW-DF2": {"copies_by_their_bonds": {"F to 2 Al and 1 Co": 6, "F to 1 Al and 1 Co": 2, "F to 2 Al": 2}, "bonds_to_the_slab_Å": {"F–Al": "1.74 to 2.02", "F–Co": "2.05 to 2.18"}, "to_the_nearest_other_copy_Å": "2.40 to 2.84", "mean_bader_charge_e": -0.87, "work_function_eV": 5.47, "moment_of_the_cell_μB": 2.24, "largest_move_of_a_slab_atom_Å": 1.04, "the_last_copy_is_bonded": "F to 2 Al and 1 Co", "the_last_copy's_wavenumbers_cm-1": "188 228 355", "structure_Å": "F 2.34 2.81 1.80; F 8.41 2.75 1.26; F 2.05 7.16 1.31; F 4.73 2.37 1.39; F 6.85 0.37 1.29; F 0.20 5.04 1.27; F 5.16 5.14 1.28; F 1.49 0.37 1.31; F 3.85 0.04 1.63; F 6.69 7.38 1.26"}}, {"copies": 12, "per_nm²": 13.2, "mean_of_all_copies_eV": {"rev-vdW-DF2": -3.62, "r²SCAN+rVV10": -3.87, "optB88-vdW": -3.72, "RPBE": -3.26}, "in_rev-vdW-DF2": {"copies_by_their_bonds": {"F to 2 Al and 1 Co": 6, "F to 1 Al and 1 Co": 4, "F to 2 Al": 2}, "bonds_to_the_slab_Å": {"F–Al": "1.75 to 1.99", "F–Co": "2.05 to 2.22"}, "to_the_nearest_other_copy_Å": "2.39 to 2.85", "mean_bader_charge_e": -0.86, "work_function_eV": 5.61, "moment_of_the_cell_μB": 7.04, "largest_move_of_a_slab_atom_Å": 1.02, "the_last_copy_is_bonded": "F to 2 Al", "the_last_copy's_wavenumbers_cm-1": "104 235 366", "structure_Å": "F 0.41 4.91 1.29; F 1.85 0.72 1.34; F 6.97 0.28 1.29; F -0.90 2.39 1.32; F 6.31 3.29 1.58; F -0.25 7.92 1.58; F 3.12 3.74 1.79; F -3.43 8.38 1.79; F 7.69 6.30 1.36; F 5.13 5.36 1.34; F 4.41 1.67 1.36; F 2.38 7.02 1.32"}}, {"copies": 14, "per_nm²": 15.4, "mean_of_all_copies_eV": {"rev-vdW-DF2": -3.56, "r²SCAN+rVV10": -3.83, "optB88-vdW": -3.66, "RPBE": -3.17}, "in_rev-vdW-DF2": {"copies_by_their_bonds": {"F to 2 Al and 1 Co": 6, "F to 1 Al and 1 Co": 4, "F to 1 Al and 2 Co": 2, "F to 2 Al": 2}, "bonds_to_the_slab_Å": {"F–Al": "1.72 to 2.00", "F–Co": "2.10 to 2.21"}, "to_the_nearest_other_copy_Å": "2.37 to 2.57", "mean_bader_charge_e": -0.85, "work_function_eV": 5.61, "moment_of_the_cell_μB": 0.0, "largest_move_of_a_slab_atom_Å": 1.31, "the_last_copy_is_bonded": "F to 2 Al and 1 Co", "the_last_copy's_wavenumbers_cm-1": "216 315 380", "structure_Å": "F -0.63 7.35 1.15; F 4.28 7.35 1.15; F 2.24 2.95 1.80; F 7.16 2.95 1.80; F 8.93 0.16 1.68; F 4.01 0.16 1.68; F 6.84 7.13 1.20; F 1.93 7.13 1.20; F 4.65 2.58 1.70; F -0.27 2.58 1.70; F 3.28 9.74 1.30; F -1.64 9.74 1.30; F 5.42 5.00 1.25; F 0.50 5.00 1.25"}}], "denser_layers": "With 16 copies DFT's relaxations left no such layer: one of the slab's atoms left its site (6 starts). So the last row is where the search ended, and a real layer may saturate before or after it.", "unevenness": "In rev-vdW-DF2 these counts lie above patches of a thinner and a denser layer: 6 (0.18 eV a cell). Either the copies gather into islands, or the denser layer rebuilds the face, or the cell or the search missed a lower arrangement.", "lower_structures": ["In rev-vdW-DF2, with 14 in the cell, a start in which one of the slab's atoms left its site ended 2.45 eV a cell lower, so that layer is at best metastable."], "whether_the_methods_agree_on_further_copies": {"margin_eV": 0.05, "on_each_member's_sign": {"agree": 4, "disagree": 0}, "on_each_pair's_order": {"agree": 4, "disagree": 0, "too_close_to_tell": 2}}, "doubts": ["Some of these results are doubtful; see the notes after them."], "notes_on_the_results": {"doubts": ["The layer of 10 has a moment, but r²SCAN+rVV10 would make the whole slab a magnet. So that method ran without spin, and its energy includes rev-vdW-DF2's change with spin, of -0.11 eV.", "The layer of 10 had the program's warning on its electronic state: unconfirmed state.", "The layer of 12 has a moment, but r²SCAN+rVV10 would make the whole slab a magnet. So that method ran without spin, and its energy includes rev-vdW-DF2's change with spin, of -0.28 eV.", "The layer of 12 has a moment in RPBE that differs from rev-vdW-DF2's by over 2 μB, so that energy may include the slab's own magnetism.", "The layer of 12 had the program's warning on its electronic state: lower energy magnetic state.", "The layer of 14 has a moment, but r²SCAN+rVV10 would make the whole slab a magnet. So that method ran without spin, and its energy includes rev-vdW-DF2's change with spin, of -0.71 eV.", "With 10, 12, 14 in the cell, atoms of the slab move by up to 1.3 Å, which the listed structures don't show. So those energies include a lifting of atoms or a rebuilding of the face, which wasn't searched for itself. They can lie several eV a cell above the lowest, so no further copy's energy is listed between such a row and the next."]}, "run_times": ["a search for a fragment's layers with the learned potential PET-MAD (84 atoms): 2,178 s on 16 vCPUs (AMD EPYC).", "anneals by molecular dynamics, and relaxations with a learned potential, and not DFT, 9 runs (65 to 81 atoms): 85 to 131 s each on one shared H100.", "relaxations with a learned potential, and not DFT, 9 runs (65 to 81 atoms): 1 to 5 s each on one shared H100.", "rev-vdW-DF2 relaxation of a slab in our DFT code, 44 runs (64 to 81 atoms): 17 to 390 s each on 16 vCPUs (AMD EPYC, Intel Xeon).", "rev-vdW-DF2 single point on a slab in our DFT code, with a search for lower electronic states, 15 runs (64 to 78 atoms): 11 to 1,875 s each on 16 vCPUs (AMD EPYC).", "r²SCAN+rVV10 single point on a slab in our DFT code, with a search for lower electronic states, 8 runs (64 to 78 atoms): 62 to 117 s each on 16 vCPUs (AMD EPYC, Intel Xeon).", "optB88-vdW single point on a slab in our DFT code, with a search for lower electronic states, 8 runs (64 to 78 atoms): 21 to 498 s each on 16 vCPUs (AMD EPYC, Intel Xeon).", "RPBE single point on a slab in our DFT code, with a search for lower electronic states, 8 runs (64 to 78 atoms): 15 to 944 s each on 16 vCPUs (AMD EPYC, Intel Xeon).", "rev-vdW-DF2 force constants of an adsorbate by finite differences in our DFT code, 7 runs (65 to 78 atoms): 66 to 209 s each on 16 vCPUs (AMD EPYC)."]}